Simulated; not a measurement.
{"series": "Core levels after adsorption of the compounds MCl4 on bare AlN(10-10)", "what_changes": "the central atom M", "about": "These values are gathered from the members' own records, and the series may have further members that aren't given here. A pair of members is compared in the methods that have both. The methods disagree on it if two put it in opposite orders, each by more than any stated margin, and it's otherwise too close to tell if one is within that margin. Signs are counted likewise. A percentage is null where the mean size is within the margin. Agreement between methods doesn't show that they're right.", "quantities": [{"quantity": "shift of the named atom's line from the free molecule's, in eV", "methods_and_checks": ["Plane-wave PAW DFT in VASP 6.6.1, as the difference of total energies with and without a core hole, corrected on a surface for the hole's periodic images. Each functional takes the same structure, which r²SCAN+rVV10 in our DFT code relaxed, mostly from a learned potential's proposal. Each element's binding energies are tied to one measured line, so the functionals' agreement on their size shows little, and it's their changes between members that test them. The runs have a frozen core, and on our test molecules r²SCAN's 2p shifts of Al, Si, P and S were on average 6 to 7% larger than all-electron PySCF's, by up to 0.6 eV, and some metals' were off by as large a share or more. A small shift whose initial- and final-state parts nearly cancel can be off by a larger one. A member with unlike atoms of an element gives the sort that its note names. Unless the quantity names an element, that atom can be of another element from one member to the next, as the one that binds comes first. Outside metals each face has its own zero, its vacuum level, so a change of binding energy between faces includes that of their potentials, and spectra wouldn't show it as it stands. Members can differ in their site and coverage, and their own records have the known errors."], "members": [{"member": "TiCl4", "note": "2p3/2 of Ti in TiCl4, bonded to 4 Cl, and to 2 N of the surface; counted from free TiCl4's Ti bonded to 4 Cl; its own record has a doubt; its sort is unchecked against measurements. Its energy was slow to settle, probably as electrons drifted into a level that the hole pulls down, so every functional's value may include some or all of that transfer. Its values, but for PBEsol's, are from a second start, which stops sooner, with less transfer of electrons, and where a transfer is real the first may be the better.", "r²SCAN": -2.73, "HSE06": -2.68, "PBEsol": -2.69}, {"member": "ZrCl4", "note": "3d5/2 of Zr in ZrCl4, bonded to 4 Cl, and to 2 N of the surface; counted from free ZrCl4's Zr bonded to 4 Cl; its own record has a doubt; its sort is unchecked against measurements. Its energy was slow to settle, probably as electrons drifted into a level that the hole pulls down, so every functional's value may include some or all of that transfer. Its values, but for PBEsol's, are from a second start, which stops sooner, with less transfer of electrons, and where a transfer is real the first may be the better.", "r²SCAN": -2.09, "HSE06": -2.07, "PBEsol": -2.1}, {"member": "HfCl4", "note": "4f7/2 of Hf in HfCl4, bonded to 4 Cl, and to 2 N of the surface; counted from free HfCl4's Hf bonded to 4 Cl; its own record has a doubt; its sort is unchecked against measurements. Its energy was slow to settle, probably as electrons drifted into a level that the hole pulls down, so every functional's value may include some or all of that transfer.", "r²SCAN": -1.92, "HSE06": -1.91, "PBEsol": -1.94}], "agreement": {"margin": 0.1, "all methods": {"on_each_member's_sign": {"agree": 3, "disagree": 0}, "on_each_pair's_order": {"agree": 3, "disagree": 0}}, "HSE06 against r²SCAN": {"on_each_member's_sign": {"agree": 3, "disagree": 0}, "on_each_pair's_order": {"agree": 3, "disagree": 0}, "mean_difference": 0.0267, "mean_absolute_difference_as_percent_of_the_mean_size": 1.2, "mean_absolute_difference_in_changes_between_members_as_percent_of_their_mean_size": 4.9}, "PBEsol against r²SCAN": {"on_each_member's_sign": {"agree": 3, "disagree": 0}, "on_each_pair's_order": {"agree": 3, "disagree": 0}, "mean_difference": 0.00333, "mean_absolute_difference_as_percent_of_the_mean_size": 1.0, "mean_absolute_difference_in_changes_between_members_as_percent_of_their_mean_size": 7.4}}}, {"quantity": "Cl 2p3/2 binding energy from the clean face's vacuum level, in eV", "methods_and_checks": ["Plane-wave PAW DFT in VASP 6.6.1, as the difference of total energies with and without a core hole, corrected on a surface for the hole's periodic images. Each functional takes the same structure, which r²SCAN+rVV10 in our DFT code relaxed, mostly from a learned potential's proposal. Each element's binding energies are tied to one measured line, so the functionals' agreement on their size shows little, and it's their changes between members that test them. The runs have a frozen core, and on our test molecules r²SCAN's 2p shifts of Al, Si, P and S were on average 6 to 7% larger than all-electron PySCF's, by up to 0.6 eV, and some metals' were off by as large a share or more. A small shift whose initial- and final-state parts nearly cancel can be off by a larger one. A member with unlike atoms of an element gives the sort that its note names. Unless the quantity names an element, that atom can be of another element from one member to the next, as the one that binds comes first. Outside metals each face has its own zero, its vacuum level, so a change of binding energy between faces includes that of their potentials, and spectra wouldn't show it as it stands. Members can differ in their site and coverage, and their own records have the known errors."], "members": [{"member": "TiCl4", "note": "2p3/2 of Cl in TiCl4, bonded to Ti, and to Al of the surface; its own record has a doubt; its sort is unchecked against measurements", "r²SCAN": 204.05, "HSE06": 204.06, "PBEsol": 204.06}, {"member": "ZrCl4", "note": "2p3/2 of Cl in ZrCl4, bonded to Zr, and to Al of the surface; its sort is unchecked against measurements", "r²SCAN": 204.4, "HSE06": 204.39, "PBEsol": 204.4}, {"member": "HfCl4", "note": "2p3/2 of Cl in HfCl4, bonded to Hf, and to Al of the surface; its sort is unchecked against measurements", "r²SCAN": 204.49, "HSE06": 204.46, "PBEsol": 204.47}], "agreement": {"margin": 0.1, "all methods": {"on_each_member's_sign": {"agree": 3, "disagree": 0}, "on_each_pair's_order": {"agree": 2, "disagree": 0, "too_close_to_tell": 1}}, "HSE06 against r²SCAN": {"on_each_member's_sign": {"agree": 3, "disagree": 0}, "on_each_pair's_order": {"agree": 2, "disagree": 0, "too_close_to_tell": 1}, "mean_difference": -0.01, "mean_absolute_difference_as_percent_of_the_mean_size": 0.0, "mean_absolute_difference_in_changes_between_members_as_percent_of_their_mean_size": 9.1}, "PBEsol against r²SCAN": {"on_each_member's_sign": {"agree": 3, "disagree": 0}, "on_each_pair's_order": {"agree": 2, "disagree": 0, "too_close_to_tell": 1}, "mean_difference": -0.00333, "mean_absolute_difference_as_percent_of_the_mean_size": 0.0, "mean_absolute_difference_in_changes_between_members_as_percent_of_their_mean_size": 6.8}}}, {"quantity": "shift from the substrate's own line, of a surface atom that the species has changed, in eV", "methods_and_checks": ["Plane-wave PAW DFT in VASP 6.6.1, as the difference of total energies with and without a core hole, corrected on a surface for the hole's periodic images. Each functional takes the same structure, which r²SCAN+rVV10 in our DFT code relaxed, mostly from a learned potential's proposal. Each element's binding energies are tied to one measured line, so the functionals' agreement on their size shows little, and it's their changes between members that test them. The runs have a frozen core, and on our test molecules r²SCAN's 2p shifts of Al, Si, P and S were on average 6 to 7% larger than all-electron PySCF's, by up to 0.6 eV, and some metals' were off by as large a share or more. A small shift whose initial- and final-state parts nearly cancel can be off by a larger one. A member with unlike atoms of an element gives the sort that its note names. Unless the quantity names an element, that atom can be of another element from one member to the next, as the one that binds comes first. Outside metals each face has its own zero, its vacuum level, so a change of binding energy between faces includes that of their potentials, and spectra wouldn't show it as it stands. Members can differ in their site and coverage, and their own records have the known errors."], "members": [{"member": "TiCl4", "note": "2p3/2 of surface Al bonded to 3 N, and to Cl of the species; the mean of 2 at 0.47 and 2 at 1.23 in r²SCAN; its own record has a doubt; its sort is unchecked against measurements", "r²SCAN": 0.85, "HSE06": 0.9, "PBEsol": 0.78}, {"member": "ZrCl4", "note": "2p3/2 of surface Al bonded to 3 N, and to Cl of the species; the mean of 2 at 0.53 and 2 at 1.25 in r²SCAN; its sort is unchecked against measurements", "r²SCAN": 0.89, "HSE06": 0.93, "PBEsol": 0.82}, {"member": "HfCl4", "note": "2p3/2 of surface Al bonded to 3 N, and to Cl of the species; the mean of 2 at 0.56 and 2 at 1.25 in r²SCAN; its sort is unchecked against measurements", "r²SCAN": 0.91, "HSE06": 0.94, "PBEsol": 0.84}], "agreement": {"margin": 0.1, "all methods": {"on_each_member's_sign": {"agree": 3, "disagree": 0}, "on_each_pair's_order": {"agree": 0, "disagree": 0, "too_close_to_tell": 3}}, "HSE06 against r²SCAN": {"on_each_member's_sign": {"agree": 3, "disagree": 0}, "on_each_pair's_order": {"agree": 0, "disagree": 0, "too_close_to_tell": 3}, "mean_difference": 0.04, "mean_absolute_difference_as_percent_of_the_mean_size": 4.5, "mean_absolute_difference_in_changes_between_members_as_percent_of_their_mean_size": null}, "PBEsol against r²SCAN": {"on_each_member's_sign": {"agree": 3, "disagree": 0}, "on_each_pair's_order": {"agree": 0, "disagree": 0, "too_close_to_tell": 3}, "mean_difference": -0.07, "mean_absolute_difference_as_percent_of_the_mean_size": 7.9, "mean_absolute_difference_in_changes_between_members_as_percent_of_their_mean_size": null}}}]}